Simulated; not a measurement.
{"formula": "HoVO4", "space_group": "I4_1/amd", "property": "relaxed structure and ground state", "method": {"name": "rVV10", "program": "VASP 6.6.1", "in_general": "The crystal is relaxed with density functional theory in VASP, a plane-wave PAW code, using rVV10, a nonlocal van der Waals functional, with spin. DFT starts from a learned potential's guess (PET-MAD or PET-OMat) where that lies near the starting structure, and from the starting structure too where the guess goes far. A few collinear magnetic orders are tried wherever a moment survives, and the relaxation keeps the starting symmetry unless such an order lowers it. All this is at 0 K, for perfectly ordered crystals, without zero-point energy, spin–orbit coupling or a Hubbard U. VASP gives the energies, forces and stresses, and our own optimiser moves the atoms and the cell, with the stress corrected for the finite cutoff.", "caveats": ["Holding 4f in the core can leave false steps in formation energy against La and Lu, which keep it in the valence. We haven't measured them in rVV10. A frozen 4f shell overstates the lanthanides' contraction. In our r²SCAN tests against measured cells, insulators' volumes were typically 2% too large with Pr or Nd and 1 to 2% too small with Dy to Tm, against 0.5% too large with Y, La or Lu.", "Our PAW files hold the 4f electrons of Ho in the core, as those of a trivalent ion, so its 4f moments and levels are left out unless a method treats that shell by name."]}, "notes": ["Ho is calculated as trivalent, with its 4f electrons held in the core, so their moment and levels are left out.", "Holding 4f in the core can leave false steps in formation energy against La and Lu, which keep it in the valence. We haven't measured them in rVV10. A frozen 4f shell overstates the lanthanides' contraction. In our r²SCAN tests against measured cells, insulators' volumes were typically 2% too large with Pr or Nd and 1 to 2% too small with Dy to Tm, against 0.5% too large with Y, La or Lu."], "values": {"volume_Å3_per_atom": 13.54, "density_g_per_cm3": 5.72, "formation_energy_eV_per_atom": -3.233, "band_gap_eV": 2.79, "least_direct_gap_eV": 2.79, "magnetic_order_without_4f_moments": "none"}, "structure": {"origin_choice": 2, "cell": {"a": 7.161, "c": 6.335}, "sites": [["Ho", "4a", 0, 0.75, 0.125], ["V", "4b", 0, 0.25, 0.375], ["O", "16h", 0, 0.0645, 0.2006]], "relaxed_in": "rVV10", "starting_structure": "a measured one from the Crystallography Open Database", "before_relaxation": {"space_group": "I4_1/amd", "origin_choice": 2, "cell": {"a": 7.121, "c": 6.293}, "sites": [["Ho", "4a", 0, 0.75, 0.125], ["V", "4b", 0, 0.25, 0.375], ["O", "16h", 0, 0.064, 0.203]]}}, "measured": ["Measured at an unlisted temperature: a = 7.121 Å and c = 6.293 Å (Fuess and Kallel, Journal of Solid State Chemistry 5, 11, 1972; COD 1526061). The relaxed volume is 1.8% larger. In the measured cell, the relaxed fractional coordinates put every atom within 0.02 Å of its measured place."], "notes_on_the_results": {"notes": ["Relaxed HoVO₄: space group I4_1/amd, 12 atoms in the primitive cell, 13.54 Å³ per atom, 5.72 g/cm³", "Neighbours: Ho has 8 O (4 at 2.30 and 4 at 2.45 Å) [distorted HoO₈ triangular dodecahedron]. V has 4 O at 1.73 Å [VO₄ tetrahedron, angles 100 to 114°]. O has 1 V at 1.73 Å and 2 Ho at 2.30 and 2.45 Å. The shortest Ho–V distance is 3.17 Å, Ho–Ho 3.92 Å and V–V 3.92 Å.", "Formation energy: −3.233 eV per atom, from hcp Ho (space group P6_3/mmc), bcc V (space group Im-3m) and O₂ molecules.", "Magnetism: no moments survive from a start with parallel spins. Ho's 4f moment is left out, since its 4f electrons are held in the core.", "Band gap (rVV10): 2.79 eV, direct, at Γ."]}, "run_times": {"this_calculation": ["VASP, rVV10 single point, 2 runs (12 atoms): 53 s (3×3×3 k-mesh, spin-polarised, light settings) and 77 s (5×5×5 k-mesh) on 16 vCPUs (AMD EPYC).", "The learned potential PET-OMat, finite-difference Hessian to precondition DFT's relaxation (12 atoms): 12 s on 4 vCPUs (AMD EPYC).", "VASP, rVV10 relaxation (12 atoms, 3×3×3 k-mesh, 3 steps): 2.0 min on 16 vCPUs (AMD EPYC).", "VASP, rVV10 single point with band energies (12 atoms, 4×4×4 k-mesh, bands at 79 k-points): 2.3 min on 16 vCPUs (AMD EPYC).", "Together these used 1.7 vCPU-hours."]}}